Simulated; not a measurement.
{"formula": "HoCu4Ag", "space_group": "F-43m", "property": "plasma frequency and Fermi velocity", "method": {"name": "r²SCAN", "program": "Our DFT code and BoltzTraP2 26.3.1", "known_error": "In our tests on 28 metals, its plasma frequencies missed the measured ones by 13% in the median and were mostly too high, most of all in the magnets Fe and FeSn, at 1.7 and 2.6 times the measured."}, "notes": ["BoltzTraP2 interpolated the bands from 1330 irreducible k-points. The sums over the Fermi surface are at 300 K, without spin–orbit coupling. The plasma frequency is Drude's, unscreened. All electrons are taken to have one mean free path λ, which isn't calculated. Correlations that make electrons heavier are left out.", "The remaining notes are on the crystal's structure and ground state.", "Ho is calculated as trivalent, with its 4f electrons held in the core, so their moment and levels are left out. Its PAW file is pslibrary's, regenerated with an added f projector that was set by agreement with VASP."], "values": {"plasma_frequency_eV": 3.64, "rms_fermi_velocity_1e5_m_per_s": 3.6, "resistivity_times_mean_free_path_1e-16_ohm_m2": 15.8}, "structure": {"cell": {"a": 7.054}, "sites": [["Ho", "4a", 0, 0, 0], ["Cu", "16e", 0.624, 0.624, 0.624], ["Ag", "4c", 0.25, 0.25, 0.25]], "relaxed_in": "r²SCAN", "starting_structure": "a calculated one from the Materials Project"}, "ground_state": {"method": "r²SCAN", "program": "our DFT code", "energy_above_hull_meV_per_atom": 0, "magnetic_order_without_4f_moments": "none"}, "repeats": [{"of": "a sum over the Fermi surface", "report": ["Fermi surface at 300 K, on the structure that our DFT code relaxed, by BoltzTraP2 on VASP's bands in r²SCAN without spin–orbit coupling.", "The plasma frequency is 3.68 eV in all directions. The root-mean-square velocity is 3.61 × 10⁵ m/s.", "With one mean free path for all electrons, the resistivity times that path is 15.6 × 10⁻¹⁶ Ω m² in all directions.", "Each run chooses its own uniform k-mesh, which here has 50,653 points, so part of any difference from another run may be the mesh's.", "The f projector that our DFT code uses for Ho was set by agreement with VASP, so the two codes aren't wholly independent here."], "run_times": {"this_calculation": ["BoltzTraP2, band interpolation and Boltzmann transport, 5 runs (6 atoms, 3 bands): from 7 s (45 irreducible k-points) to 31 s (1,330 irreducible k-points) on 4 vCPUs, summing to 68 s."]}}], "run_times": {"this_property": ["Our DFT code, r²SCAN single point with band energies, 7 runs (6 atoms, 8×8×8 k-mesh): from 9 s (bands at 45 k-points) to 28 s (bands at 320 k-points) on 4 vCPUs (AMD EPYC), summing to 2.1 min.", "Our DFT code, r²SCAN single point with band energies, 2 runs (6 atoms, 8×8×8 k-mesh): 11 s (bands at 511 k-points) and 23 s (bands at 1,330 k-points) on 16 vCPUs (AMD EPYC).", "BoltzTraP2, band interpolation and Boltzmann transport, 5 runs (6 atoms, 3 bands): from 8 s (45 irreducible k-points) to 27 s (1,330 irreducible k-points) on 4 vCPUs (Intel Xeon), summing to 65 s.", "Together these used 22 vCPU-minutes."]}}